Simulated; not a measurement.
{"material": "P6₃/mmc Ti₃Al(10-10) on Pm-3m ScPt(110)", "family": "joints between two conductors", "design": {"substrate": "ScPt", "film": "Ti3Al", "fit": 1}, "method": "One abrupt interface between two stoichiometric slabs in vacuum, at 0 K, with the film strained to the substrate. Indices are on the axes of each space group's standard setting. Each crystal was relaxed beforehand in r²SCAN+rVV10 in VASP. The learned potential PET-MAD ranked its faces and endings, and with D3 chose the arrangement, and but for magnetic metals and some other magnets set the film's thinning and inner displacements and each slab's far face, which DFT holds as they are. r²SCAN+rVV10 in our DFT code (PAW, 480 eV, dipole correction) relaxed up to 6 Å on each side of the interface, and the same atoms of each slab alone, for up to three pairs of endings. The values are those of the pair with the highest work of separation less the cost of its two cuts, which is the potential's less what the bare slabs gain in DFT.", "check_against_measurements": {"summary": "The works were compared with published values for 30 pairs. The 6 pairs of solid elements, whose values rest on estimated surface energies, were 0.27 J/m² off (root mean square), but the 24 of a metal on a carbide, nitride or boride, mostly measured as liquid drops and then raised by 28% (the median by which the solid metals' calculated surface energies exceed their liquids' measured surface tensions), were 1.3 J/m² too high on average, and their differences hardly beat predicting none (1.15 against 1.26 J/m²). The work functions of 41 faces, nearly all of elements, were 0.31 eV off, and 0.11 eV too low on average. Works between other compounds, and the distance, are unchecked. About a fifth of the library was added after this comparison: most of its magnets, ordered alloys and semimetals, every crystal of over 24 atoms, and those with Pr, Nd or a noble gas.", "properties": {"work of separation": {"bar": "missed, with an error in a change of 1.18 J/m², against a bar of 0.45 and 1.44 for predicting no change", "least_change_taken_as_resolved": "1.45 J/m²"}, "contact potential": {"bar": "missed, with an error in a change of 0.41 eV, against a bar of 0.30 and 0.82 for predicting no change", "least_change_taken_as_resolved": "0.45 eV"}}}, "warnings": ["Nothing tests how far the two crystals would react in time, or whether this interface could be grown. Other faces, endings or oxygen contents can give very different values."], "substrate": {"formula": "ScPt", "space_group": "Pm-3m", "lattice_lengths_A": [3.282, 3.282, 3.282], "face": "(110)", "cells_in_the_ending": 1, "outer_planes_before_relaxing": "ScPt, ScPt at 2.3 Å", "on_the_relaxed_bare_face": "each element's outermost atom lies at a depth of 0.0 Å for Sc and 0.3 Å for Pt", "bare_work_function_eV": 3.67}, "film": {"formula": "Ti3Al", "space_group": "P6_3/mmc", "lattice_lengths_A": [5.74, 5.74, 4.624], "face": "(10-10)", "cells_in_the_ending": 1, "outer_planes_before_relaxing": "Ti₂, TiAl at 0.8 Å, TiAl at 2.5 Å", "on_the_relaxed_bare_face": "each element's outermost atom lies at a depth of 0.0 Å for Ti and 0.6 Å for Al", "note": "The lattice lengths are the unstrained crystal's, and the bare levels the strained film's.", "bare_work_function_eV": 3.54}, "fit": "4 cells of Ti₃Al(10-10) on 7 of ScPt(110), with [0001] along [1-10], in 106.6 Å² and 166 atoms; the film is strained by +0.4% and +0.1% in the plane and +0.0% along its normal", "values": {"work_of_separation_J_per_m2": 3.51, "shortest_distance_across_A": 2.47, "contact_potential_eV": -0.14}, "standard_errors": {}, "definitions": {"work_of_separation_J_per_m2": "The energy to part the interface into two relaxed slabs, with the film still strained.", "shortest_distance_across_A": "The shortest distance between an atom of the substrate and one of the film.", "contact_potential_eV": "The film's work function less the substrate's, on the bare faces that join."}, "search": ["the learned potential PET-MAD, with D3's dispersion, relaxed 32 placings of 2 pairs of endings, and has a work of separation of 3.74 J/m² for this one", "ScPt ends, before relaxing and in one cell of its face, in ScPt, ScPt at 2.3 Å", "Ti₃Al ends, before relaxing and in one cell of its face, in Ti₂, TiAl at 0.8 Å, TiAl at 2.5 Å"], "other_endings": ["in the same DFT with Ti₃Al ending in TiAl, Ti₂ at 0.8 Å, Ti₂ at 2.5 Å, which ranks 0.22 J/m² behind: contact potential +0.54 eV and work of separation 3.21 J/m², with a bare work function of 4.21 eV for Ti₃Al and Al–Pt nearest across (its joined cell's furthest atom, of Pt, moved 0.35 Å)"], "bonding": "shortest distance across 2.47 Å (Ti–Pt, the film's atom first); contacts within 1.17 times their covalent radii and 0.7 Å of both atoms' shortest: Ti–Pt 10.3 per nm² at 2.47–3.19 Å, Al–Sc 4.7 per nm² at 2.94–3.23 Å, Ti–Sc 15.0 per nm² at 2.99–3.50 Å", "structure": {"cell_A": [[0.0, 4.642, 0.0], [-22.974, 0.0, 0.0], [0.0, 0.0, 38.4]], "symbols": "Sc Pt Sc Pt Sc Pt Sc Pt Sc Pt Sc Pt Sc Pt Sc Pt Sc Pt Sc Pt Sc Pt Sc Pt Sc Pt Sc Pt Sc Pt Sc Pt Sc Pt Sc Pt Sc Pt Sc Pt Sc Pt Sc Pt Sc Pt Sc Pt Sc Pt Sc Pt Sc Pt Sc Pt Sc Pt Sc Pt Sc Pt Sc Pt Sc Pt Sc Pt Sc Pt Ti Ti Al Ti Ti Al Ti Ti Ti Ti Al Ti Ti Al Ti Ti Ti Ti Al Ti Ti Al Ti Ti Ti Ti Al Ti Ti Al Ti Ti Ti Ti Al Ti Ti Al Ti Ti Ti Ti Al Ti Ti Al Ti Ti Ti Ti Al Ti Ti Al Ti Ti Ti Ti Al Ti Ti Al Ti Ti Ti Ti Al Ti Ti Al Ti Ti Ti Ti Al Ti Ti Al Ti Ti Ti Ti Al Ti Ti Al Ti Ti Ti Ti Al Ti Ti Al Ti Ti", "substrate_atoms": 70, "positions_from_the_learned_potential_A": [[-19.69, 4.63, 6.98], [-18.05, 2.31, 7.24], [-19.69, 2.31, 9.33], [-18.05, 4.63, 9.28], [-19.69, 0.0, 11.62], [-18.05, 2.32, 11.62], [-19.62, 2.34, 13.89], [-18.03, 0.02, 14.03], [-19.66, 0.01, 16.32], [-17.89, 2.33, 16.2], [-16.41, 4.63, 6.98], [-14.77, 2.31, 7.24], [-16.41, 2.31, 9.33], [-14.77, 4.63, 9.28], [-16.41, 0.0, 11.62], [-14.77, 2.32, 11.62], [-16.41, 2.34, 13.85], [-14.77, 0.02, 13.91], [-16.35, 0.01, 16.28], [-14.78, 2.33, 16.03], [-13.13, 4.63, 6.98], [-11.49, 2.31, 7.24], [-13.13, 2.31, 9.33], [-11.49, 4.63, 9.28], [-13.13, 0.0, 11.62], [-11.49, 2.32, 11.62], [-13.13, 2.34, 13.85], [-11.51, 0.02, 14.05], [-13.2, 0.01, 16.28], [-11.68, 2.32, 16.2], [-9.84, 4.63, 6.98], [-8.2, 2.31, 7.24], [-9.85, 2.31, 9.33], [-8.21, 4.63, 9.28], [-9.85, 0.0, 11.62], [-8.21, 2.32, 11.62], [-9.93, 2.34, 13.9], [-8.28, 0.02, 13.95], [-9.86, 0.02, 16.33], [-8.32, 2.34, 15.98], [-6.56, 4.63, 6.98], [-4.92, 2.31, 7.24], [-6.56, 2.31, 9.33], [-4.93, 4.63, 9.28], [-6.56, 0.0, 11.62], [-4.92, 2.32, 11.62], [-6.62, 2.33, 13.87], [-4.96, 0.02, 13.92], [-6.55, 0.02, 16.36], [-4.91, 2.33, 15.88], [-3.28, 4.63, 6.98], [-1.64, 2.31, 7.24], [-3.28, 2.31, 9.33], [-1.64, 4.63, 9.28], [-3.28, 0.0, 11.62], [-1.64, 2.32, 11.62], [-3.27, 2.33, 13.82], [-1.58, 0.01, 13.92], [-3.28, 0.02, 16.29], [-1.64, 2.33, 15.88], [-22.97, 4.63, 6.98], [-21.33, 2.31, 7.24], [-0.0, 2.31, 9.33], [-21.34, 4.63, 9.28], [0.0, 0.0, 11.62], [-21.33, 2.32, 11.62], [-22.9, 2.33, 13.88], [-21.27, 0.02, 13.96], [-0.0, 0.02, 16.36], [-21.18, 2.34, 16.01], [-1.96, 0.03, 31.42], [-21.92, 0.03, 31.42], [-0.45, 2.35, 30.77], [-3.32, 2.35, 30.64], [-0.45, 0.03, 29.13], [-20.55, 0.03, 29.03], [-1.91, 2.35, 28.27], [-21.97, 2.35, 28.27], [-21.96, 0.04, 26.57], [-1.92, 0.02, 26.57], [-3.32, 2.35, 25.76], [-0.45, 2.35, 25.72], [-20.55, 0.03, 24.14], [-0.45, 0.03, 24.1], [-22.02, 2.35, 23.29], [-1.86, 2.35, 23.29], [-1.87, 0.03, 21.65], [-22.03, 0.03, 21.63], [-0.48, 2.35, 20.83], [-3.32, 2.35, 20.75], [-0.5, 0.03, 19.31], [-20.62, 0.03, 19.16], [-1.87, 2.35, 18.35], [-22.07, 2.35, 18.38], [-19.19, 0.03, 31.42], [-16.17, 0.03, 31.42], [-17.68, 2.35, 30.77], [-20.55, 2.35, 30.64], [-17.68, 0.03, 29.13], [-14.81, 0.03, 29.03], [-19.14, 2.35, 28.27], [-16.22, 2.35, 28.27], [-16.22, 0.04, 26.57], [-19.15, 0.02, 26.57], [-20.55, 2.35, 25.76], [-17.68, 2.35, 25.72], [-14.81, 0.03, 24.14], [-17.68, 0.03, 24.1], [-16.27, 2.35, 23.29], [-19.09, 2.35, 23.29], [-19.09, 0.03, 21.59], [-16.28, 0.03, 21.56], [-17.7, 2.35, 20.77], [-20.6, 2.35, 20.76], [-17.75, 0.03, 19.1], [-14.8, 0.03, 19.09], [-19.21, 2.35, 18.42], [-16.27, 2.35, 18.37], [-13.44, 0.03, 31.42], [-10.43, 0.03, 31.42], [-11.94, 2.35, 30.77], [-14.81, 2.35, 30.64], [-11.94, 0.03, 29.13], [-9.07, 0.03, 29.03], [-13.39, 2.35, 28.27], [-10.48, 2.35, 28.27], [-10.48, 0.04, 26.57], [-13.4, 0.02, 26.57], [-14.81, 2.35, 25.76], [-11.94, 2.35, 25.72], [-9.07, 0.03, 24.14], [-11.94, 0.03, 24.1], [-10.53, 2.35, 23.29], [-13.35, 2.35, 23.29], [-13.33, 0.03, 21.56], [-10.52, 0.03, 21.6], [-11.91, 2.35, 20.77], [-14.8, 2.35, 20.73], [-11.85, 0.03, 19.11], [-8.99, 0.03, 19.17], [-13.34, 2.35, 18.37], [-10.4, 2.35, 18.42], [-7.7, 0.03, 31.42], [-4.68, 0.03, 31.42], [-6.19, 2.35, 30.77], [-9.06, 2.35, 30.64], [-6.19, 0.03, 29.13], [-3.32, 0.03, 29.03], [-7.65, 2.35, 28.27], [-4.73, 2.35, 28.27], [-4.73, 0.04, 26.57], [-7.66, 0.02, 26.57], [-9.06, 2.35, 25.76], [-6.19, 2.35, 25.72], [-3.32, 0.03, 24.14], [-6.19, 0.03, 24.1], [-4.79, 2.35, 23.29], [-7.6, 2.35, 23.29], [-7.58, 0.03, 21.64], [-4.77, 0.03, 21.65], [-6.16, 2.35, 20.83], [-9.02, 2.35, 20.77], [-6.13, 0.03, 19.31], [-3.32, 0.03, 19.22], [-7.55, 2.35, 18.38], [-4.77, 2.35, 18.35]], "relaxed_positions_A": [[-19.69, 4.63, 6.98], [-18.05, 2.31, 7.24], [-19.69, 2.31, 9.33], [-18.05, 4.63, 9.28], [-19.69, 0.0, 11.62], [-18.05, 2.32, 11.62], [-19.62, 2.33, 13.89], [-18.01, 0.01, 14.01], [-19.66, 0.02, 16.34], [-17.93, 2.35, 16.2], [-16.41, 4.63, 6.98], [-14.77, 2.31, 7.24], [-16.41, 2.31, 9.33], [-14.77, 4.63, 9.28], [-16.41, 0.0, 11.62], [-14.77, 2.32, 11.62], [-16.41, 2.33, 13.87], [-14.77, 0.02, 13.93], [-16.38, 0.02, 16.32], [-14.78, 2.34, 16.08], [-13.13, 4.63, 6.98], [-11.49, 2.31, 7.24], [-13.13, 2.31, 9.33], [-11.49, 4.63, 9.28], [-13.13, 0.0, 11.62], [-11.49, 2.32, 11.62], [-13.14, 2.33, 13.87], [-11.54, 0.01, 14.02], [-13.17, 0.02, 16.32], [-11.63, 2.34, 16.2], [-9.84, 4.63, 6.98], [-8.2, 2.31, 7.24], [-9.85, 2.31, 9.33], [-8.21, 4.63, 9.28], [-9.85, 0.0, 11.62], [-8.21, 2.32, 11.62], [-9.93, 2.33, 13.89], [-8.29, 0.01, 13.92], [-9.87, 0.02, 16.35], [-8.3, 2.34, 16.0], [-6.56, 4.63, 6.98], [-4.92, 2.31, 7.24], [-6.56, 2.31, 9.33], [-4.93, 4.63, 9.28], [-6.56, 0.0, 11.62], [-4.92, 2.32, 11.62], [-6.62, 2.33, 13.89], [-4.96, 0.01, 13.89], [-6.57, 0.02, 16.4], [-4.91, 2.34, 15.93], [-3.28, 4.63, 6.98], [-1.64, 2.31, 7.24], [-3.28, 2.31, 9.33], [-1.64, 4.63, 9.28], [-3.28, 0.0, 11.62], [-1.64, 2.32, 11.62], [-3.28, 2.33, 13.84], [-1.6, 0.01, 13.9], [-3.28, 0.02, 16.33], [-1.65, 2.34, 15.93], [-22.97, 4.63, 6.98], [-21.33, 2.31, 7.24], [-0.0, 2.31, 9.33], [-21.34, 4.63, 9.28], [0.0, 0.0, 11.62], [-21.33, 2.32, 11.62], [-22.91, 2.33, 13.89], [-21.26, 0.01, 13.92], [-0.0, 0.02, 16.4], [-21.22, 2.34, 16.02], [-1.95, 0.02, 31.49], [-21.91, 0.02, 31.49], [-0.44, 2.34, 30.84], [-3.31, 2.34, 30.71], [-0.44, 0.02, 29.2], [-20.54, 0.02, 29.1], [-1.9, 2.34, 28.34], [-21.96, 2.34, 28.34], [-21.96, 0.02, 26.65], [-1.91, 0.01, 26.64], [-3.31, 2.34, 25.83], [-0.44, 2.34, 25.8], [-20.54, 0.02, 24.21], [-0.44, 0.02, 24.17], [-22.01, 2.34, 23.37], [-1.85, 2.34, 23.37], [-1.85, 0.02, 21.71], [-22.03, 0.02, 21.7], [-0.47, 2.34, 20.88], [-3.31, 2.34, 20.81], [-0.48, 0.02, 19.36], [-20.61, 0.02, 19.2], [-1.85, 2.34, 18.39], [-22.05, 2.34, 18.42], [-19.18, 0.02, 31.49], [-16.16, 0.02, 31.49], [-17.67, 2.34, 30.84], [-20.54, 2.34, 30.71], [-17.67, 0.02, 29.2], [-14.8, 0.02, 29.1], [-19.13, 2.34, 28.34], [-16.21, 2.34, 28.34], [-16.21, 0.02, 26.65], [-19.14, 0.01, 26.64], [-20.54, 2.34, 25.83], [-17.67, 2.34, 25.8], [-14.8, 0.02, 24.21], [-17.67, 0.02, 24.17], [-16.26, 2.34, 23.37], [-19.08, 2.34, 23.37], [-19.09, 0.02, 21.65], [-16.27, 0.02, 21.64], [-17.69, 2.34, 20.84], [-20.59, 2.34, 20.81], [-17.72, 0.02, 19.21], [-14.8, 0.02, 19.11], [-19.17, 2.34, 18.46], [-16.28, 2.34, 18.4], [-13.43, 0.02, 31.49], [-10.42, 0.02, 31.49], [-11.93, 2.34, 30.84], [-14.8, 2.34, 30.71], [-11.93, 0.02, 29.2], [-9.06, 0.02, 29.1], [-13.38, 2.34, 28.34], [-10.47, 2.34, 28.34], [-10.47, 0.02, 26.65], [-13.39, 0.01, 26.64], [-14.8, 2.34, 25.83], [-11.93, 2.34, 25.8], [-9.06, 0.02, 24.21], [-11.93, 0.02, 24.17], [-10.52, 2.34, 23.37], [-13.34, 2.34, 23.37], [-13.33, 0.02, 21.64], [-10.51, 0.02, 21.65], [-11.91, 2.34, 20.85], [-14.8, 2.34, 20.77], [-11.88, 0.02, 19.22], [-8.99, 0.02, 19.21], [-13.31, 2.34, 18.4], [-10.42, 2.34, 18.47], [-7.69, 0.02, 31.49], [-4.68, 0.02, 31.49], [-6.18, 2.34, 30.84], [-9.05, 2.34, 30.71], [-6.18, 0.02, 29.2], [-3.31, 0.02, 29.1], [-7.64, 2.34, 28.34], [-4.73, 2.34, 28.34], [-4.72, 0.02, 26.65], [-7.65, 0.01, 26.64], [-9.05, 2.34, 25.83], [-6.18, 2.34, 25.8], [-3.31, 0.02, 24.21], [-6.19, 0.02, 24.17], [-4.78, 2.34, 23.37], [-7.59, 2.34, 23.37], [-7.57, 0.02, 21.7], [-4.78, 0.02, 21.71], [-6.16, 2.34, 20.88], [-9.01, 2.34, 20.81], [-6.15, 0.02, 19.36], [-3.31, 0.02, 19.27], [-7.56, 2.34, 18.42], [-4.78, 2.34, 18.39]], "largest_force_eV_per_A": 0.031}, "run_times": ["structure search with the learned potential PET-MAD and D3 (166 atoms): 259 s on 16 vCPUs (AMD EPYC).", "r²SCAN+rVV10 relaxation of a slab in our DFT code, 5 runs (70 to 166 atoms): 44 to 923 s each on 16 vCPUs (AMD EPYC, Intel Xeon).", "r²SCAN+rVV10 single point of a slab in our DFT code, 2 runs (166 atoms): 359 to 368 s each on 60 vCPUs (Intel Xeon).", "r²SCAN+rVV10 single point of a slab in our DFT code, 3 runs (70 to 96 atoms): 51 to 195 s each on 16 vCPUs (AMD EPYC)."]}